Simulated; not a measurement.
{"formula": "Nb2RuB2", "space_group": "P4/mbm", "property": "Mössbauer parameters", "of": {"nucleus": "99Ru"}, "method": {"name": "r²SCAN", "program": "dft", "known_error": "In our tests its isomer shifts missed 11 measured ones by 0.06 mm/s on average, of a range of 1.9."}, "notes": ["The parameters are for atoms at rest. Velocities are for the γ ray of 89.4 keV. The coupling is eQVzz, for the excited level's tabulated quadrupole moment Q of +231 mb (Stone, IAEA, INDC(NDS)-0833, 2021).", "The isomer shift is against Ru metal, from the density at the nucleus by a straight line that is fitted to the measured shifts of 11 sites. Four of those are complex ions, which we calculated in salts of our own choice. We haven't compared this nucleus's calculated couplings with measured ones."], "caution": "Some of these results are doubtful; see the notes after them.", "structure": {"cell": {"a": 5.859, "c": 3.454}, "sites": [["Nb", "4g", 0.1765, 0.6765, 0], ["Ru", "2b", 0, 0, 0.5], ["B", "4h", 0.3865, 0.8865, 0.5]], "relaxed_in": "r²SCAN", "starting_structure": "a calculated one from the Alexandria database"}, "values": {"sites": {"Ru": {"isomer_shift_mm_per_s": -0.02, "quadrupole_coupling_mm_per_s": 0.11, "Vzz_1e21_V_per_m2": 1.42, "asymmetry": 0, "Vzz_axis": "along c"}}}, "ground_state": {"method": "r²SCAN", "program": "dft", "energy_above_hull_meV_per_atom": 44, "magnetic_order": "none"}, "notes_on_the_results": {"notes": ["At Ru, a coarser mesh of k-points changes the quadrupole coupling by 0.01 mm/s.", "By Löwdin's projections, Ru's d orbitals hold 7.14 electrons, and dxy + dx²−y² − (dxz + dyz)/2 − dz² is −0.22, with z along the axis of Vzz. These counts move charge from anions to cations, so they compare only between sites with like neighbours, and to about 0.03 electron. A positive imbalance makes Vzz more positive, but uneven p orbitals, which aren't counted, often outweigh it."]}, "run_times": {"this_property": ["r²SCAN single point with electric field gradients (10 atoms, 3,136 k-points): 8 s on 16 vCPUs (AMD EPYC).", "r²SCAN single point with electric field gradients (10 atoms, 1,536 k-points): 39 s on 4 vCPUs (Intel Xeon).", "r²SCAN single point (10 atoms, 720 k-points): 32 s on 4 vCPUs (Intel Xeon).", "Together these used 6.9 vCPU-minutes."]}}